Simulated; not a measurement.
{"material": "amorphous SiO₂/largely crystalline HfO₂ with an oxide layer of 75% Nb and 25% Be", "family": "dipole layers between amorphous silica and largely crystalline hafnia", "design": {"dopant": "Nb", "codopant": "Be", "share": 25}, "added_cations_1e14_per_cm2": {"Be": 1.81, "Nb": 5.44}, "method": "Learned potentials made this structure. NEP89 quenched the two films, and PET-MAD relaxed them, and then, with every mass set to 25 u, melted the middle of the stack at 5000 K, held it at 3200 K for 4.5 ps, cooled it to 1400 K in 9 ps and then to 100 K, and relaxed it. r²SCAN at 500 eV (PAW, Γ point, dipole correction) then relaxed it for up to 12 steps, towards 0.12 eV/Å. Atoms tagged 0 stayed where the potentials put them, and those tagged 2 moved as one body. The undoped stacks' and crystalline oxides' values were calculated beforehand in the DFT code, with the same PAW files. A threshold shift is the vacuum step of a blank, which is the same stack with a layer of HfO₂, less this stack's.", "check_against_measurements": "This method missed its check: for six elements, differences between mean shifts were 0.32 V off, where 0.25 was allowed and predicting no change gives 0.44. That supports a large change's direction, and not its size. The other quantities are unchecked. No measured shift was compared for Be. No measured shift was compared for Nb.", "limits": "There is no silicon channel, gate metal or fixed charge, and the layer was put at the interface by hand. The potentials have no explicit long-range electrostatics. PET-MAD's energies favour large dipoles more than r²SCAN's do, so it probably exaggerates differences between layers. The slab's free faces can set its gap. The melt's height is fixed by an assumed volume for each oxide, which the added thickness mostly repeats.", "note": "This is one small glass. Its step scatters from glass to glass by 0.6 to 1.2 V, depending on the layer, so only the mean of many is a prediction. A state's shares are as the DFT code divides it among the atoms, and another division would give other shares.", "zero_of_the_shifts": "The blank only adds HfO₂ to HfO₂, which should shift nothing, yet its vacuum step lies 0.26 ± 0.05 V from that of the stack with no layer, for an unknown cause. So the zero of these shifts is unsure by about that much, and those from the blank were mostly more negative than the measured ones. This layer's mean shift is negative from the blank and positive from the stack with no layer, so the calculation doesn't show which way it moves a threshold.", "threshold_shift_of_all_cells_V": {"mean": -0.161, "standard_error": 0.064, "cells": 128, "mean_from_the_stack_with_no_layer": 0.104}, "r2SCAN": {"vacuum_step_hafnia_less_silica_eV": -2.088, "slab_gap_eV": 3.278, "highest_filled_state_shares": {"O": 0.95, "Si": 0.03, "Hf": 0.01, "Nb": 0.01, "Be": 0.0}, "lowest_empty_state_shares": {"O": 0.33, "Si": 0.01, "Hf": 0.1, "Nb": 0.55, "Be": 0.01}, "threshold_shift_V": 0.297, "largest_force_left_eV_per_angstrom": 0.071, "dopants": {"Be": {"effective_coordination_number": 2.91, "oxygen_bond_angstrom": 1.556, "share_of_its_oxygens_on_Si": 0.17, "share_of_its_oxygens_on_Hf": 0.5}, "Nb": {"effective_coordination_number": 4.29, "oxygen_bond_angstrom": 1.894, "share_of_its_oxygens_on_Si": 0.25, "share_of_its_oxygens_on_Hf": 0.5}}, "Si_O_Si_bridges": 43, "oxygens_on_one_Si": 10, "O_O_bonds": 0}, "structure_from_the_learned_potentials": {"cell_angstrom": [10.5, 10.5, 29.0], "elements": "O O Si O Si O Si O O O O Si O Si O O Si O O O O O O Si O O O O Si O O O Si Si Si O O Si O O Si O Si O O Si Si O O Si O Si Si O Si Si O O O O O O O O O O O Si O O Si Si Hf O O Hf O Hf Hf O O O O O O Hf O Hf O O O O O Hf Hf O Hf Hf O O Hf Hf O O Hf Hf Hf O O Hf O Hf O O O O O O Hf Hf O O O Hf O Hf O O O O O O O O O O O O Hf O O O Hf Hf O O O O Nb O O O Nb O Nb Nb O Nb O O O Nb O O O Be O Be O", "tags": "1110001100010010101011111100111101111010010011000101000010111001101101012222221122122222112122221221112112112121112222121212112111211111211211211111111111111111111111111", "positions_angstrom": [[6.987, 4.078, 10.668], [2.918, 6.019, 9.624], [0.498, 6.178, 10.678], [10.055, 2.446, 8.863], [4.059, 4.326, 5.913], [10.076, 6.903, 7.705], [3.034, 6.951, 10.959], [7.02, 1.953, 11.992], [9.13, 8.247, 5.827], [6.52, 6.773, 7.668], [8.006, 0.011, 5.759], [2.727, 10.027, 10.995], [5.602, 4.932, 5.848], [1.937, 6.441, 5.606], [0.839, 7.416, 9.656], [5.473, 0.71, 6.496], [5.65, 7.751, 11.461], [7.048, 4.171, 7.9], [7.095, 7.105, 11.856], [9.766, 10.467, 7.612], [8.735, 0.63, 10.155], [5.627, 7.997, 9.838], [3.477, 0.692, 10.178], [3.777, 1.906, 9.173], [5.362, 2.382, 9.135], [9.553, 6.362, 11.342], [3.003, 5.303, 5.068], [2.064, 6.485, 7.231], [8.493, 1.576, 11.471], [7.679, 4.178, 13.457], [3.003, 3.295, 9.55], [4.404, 6.736, 11.784], [3.913, 1.186, 6.34], [8.492, 7.567, 11.189], [6.212, 3.814, 9.278], [5.494, 9.097, 12.268], [1.708, 6.411, 11.765], [9.46, 9.825, 6.122], [5.1, 4.968, 9.366], [7.665, 1.368, 7.953], [1.809, 9.397, 5.863], [8.176, 7.886, 9.616], [6.841, 5.403, 6.845], [6.835, 9.361, 7.872], [9.227, 8.804, 11.999], [0.005, 3.201, 10.273], [6.793, 7.977, 8.727], [0.389, 10.054, 5.338], [3.007, 0.001, 5.63], [4.296, 3.193, 13.744], [3.948, 2.685, 5.621], [3.574, 4.716, 8.98], [1.074, 7.456, 8.066], [0.328, 6.162, 5.3], [9.141, 1.09, 8.628], [9.542, 6.713, 6.178], [1.18, 1.103, 13.51], [3.537, 4.511, 7.394], [2.793, 3.376, 13.195], [5.245, 3.81, 12.607], [0.431, 4.725, 9.95], [3.166, 1.264, 7.785], [1.465, 8.93, 7.426], [1.136, 2.6, 11.302], [3.029, 8.518, 10.502], [2.218, 7.992, 5.101], [9.279, 0.891, 12.693], [6.815, 3.59, 12.246], [8.254, 5.712, 6.065], [1.067, 10.159, 11.035], [6.946, 0.243, 7.002], [1.399, 2.637, 12.909], [9.785, 8.794, 23.495], [2.781, 2.297, 21.926], [8.03, 4.701, 23.922], [8.034, 0.886, 22.407], [9.779, 2.299, 21.923], [4.532, 0.886, 22.41], [6.239, 2.62, 19.842], [9.092, 8.598, 17.791], [2.781, 7.544, 21.91], [1.033, 9.938, 23.927], [7.036, 6.638, 17.982], [8.036, 9.943, 23.928], [9.783, 5.017, 22.107], [6.284, 8.795, 23.499], [6.282, 10.271, 22.118], [1.034, 6.132, 22.39], [4.554, 1.655, 14.027], [6.401, 1.234, 18.516], [4.53, 9.942, 23.933], [7.96, 3.611, 19.851], [9.788, 7.545, 21.907], [2.783, 3.55, 23.508], [6.282, 3.553, 23.503], [8.031, 2.257, 23.879], [2.755, 2.414, 19.913], [9.781, 3.551, 23.505], [9.784, 10.271, 22.111], [8.058, 8.836, 20.125], [4.674, 10.237, 13.677], [8.049, 4.9, 18.254], [4.534, 2.255, 23.883], [2.277, 6.622, 18.078], [6.413, 7.513, 19.681], [1.033, 0.886, 22.405], [9.764, 2.355, 19.778], [0.966, 6.333, 20.232], [1.033, 7.496, 23.866], [9.683, 7.683, 19.719], [1.033, 4.695, 23.923], [0.973, 5.026, 18.568], [0.75, 1.543, 16.537], [4.518, 6.807, 20.128], [6.283, 5.018, 22.102], [8.036, 7.502, 23.861], [6.278, 2.297, 21.923], [2.785, 5.015, 22.109], [2.652, 7.682, 19.731], [8.034, 6.135, 22.388], [9.81, 6.228, 18.203], [4.534, 4.699, 23.924], [4.506, 1.071, 20.277], [2.782, 8.793, 23.498], [1.017, 1.138, 20.262], [7.896, 10.278, 18.692], [1.028, 2.252, 23.88], [2.77, 6.623, 15.507], [9.797, 10.333, 14.809], [3.67, 9.215, 15.075], [6.285, 7.548, 21.909], [0.072, 7.233, 15.635], [9.877, 3.738, 18.228], [2.694, 1.248, 18.321], [5.947, 9.227, 18.697], [8.064, 1.143, 20.332], [4.536, 7.502, 23.861], [3.225, 9.311, 18.806], [4.583, 0.23, 18.398], [2.783, 10.27, 22.114], [7.831, 7.991, 15.199], [4.388, 3.45, 19.285], [4.533, 6.134, 22.388], [1.111, 10.489, 18.256], [9.714, 0.762, 18.478], [1.205, 3.665, 19.964], [1.124, 8.712, 13.623], [6.695, 0.013, 14.044], [7.964, 9.871, 15.097], [2.727, 4.376, 17.294], [4.556, 3.969, 15.209], [7.482, 10.487, 16.695], [4.557, 3.494, 17.033], [0.338, 3.331, 13.936], [8.998, 7.11, 16.429], [10.29, 1.8, 15.049], [8.437, 5.237, 16.11], [0.114, 9.959, 12.636], [4.577, 1.726, 16.842], [8.069, 6.242, 20.237], [1.426, 9.289, 16.7], [2.028, 8.298, 15.271], [6.301, 3.893, 17.729], [8.716, 2.66, 15.439], [0.808, 8.882, 19.575], [8.252, 4.082, 14.871], [9.191, 3.017, 11.185], [2.782, 5.897, 16.811], [3.127, 10.25, 12.503]]}, "structure_after_r2SCAN": {"cell_angstrom": [10.5, 10.5, 29.0], "elements": "O O Si O Si O Si O O O O Si O Si O O Si O O O O O O Si O O O O Si O O O Si Si Si O O Si O O Si O Si O O Si Si O O Si O Si Si O Si Si O O O O O O O O O O O Si O O Si Si Hf O O Hf O Hf Hf O O O O O O Hf O Hf O O O O O Hf Hf O Hf Hf O O Hf Hf O O Hf Hf Hf O O Hf O Hf O O O O O O Hf Hf O O O Hf O Hf O O O O O O O O O O O O Hf O O O Hf Hf O O O O Nb O O O Nb O Nb Nb O Nb O O O Nb O O O Be O Be O", "tags": "1110001100010010101011111100111101111010010011000101000010111001101101012222221122122222112122221221112112112121112222121212112111211111211211211111111111111111111111111", "positions_angstrom": [[6.962, 3.978, 10.656], [2.894, 5.974, 9.599], [0.467, 6.141, 10.673], [10.055, 2.446, 8.863], [4.059, 4.326, 5.913], [10.076, 6.903, 7.705], [2.998, 6.894, 10.931], [6.991, 1.806, 11.928], [9.13, 8.247, 5.827], [6.52, 6.773, 7.668], [8.006, 0.011, 5.759], [2.694, 9.966, 10.977], [5.602, 4.932, 5.848], [1.937, 6.441, 5.606], [0.822, 7.381, 9.658], [5.473, 0.71, 6.496], [5.597, 7.674, 11.402], [7.048, 4.171, 7.9], [7.04, 7.057, 11.842], [9.766, 10.467, 7.612], [8.768, 0.575, 10.141], [5.595, 7.941, 9.795], [3.447, 0.657, 10.195], [3.76, 1.871, 9.185], [5.341, 2.343, 9.114], [9.52, 6.334, 11.332], [3.003, 5.303, 5.068], [2.064, 6.485, 7.231], [8.498, 1.486, 11.472], [7.601, 3.978, 13.425], [2.987, 3.261, 9.56], [4.368, 6.652, 11.748], [3.913, 1.186, 6.34], [8.445, 7.523, 11.193], [6.196, 3.77, 9.253], [5.369, 9.038, 12.155], [1.685, 6.352, 11.753], [9.46, 9.825, 6.122], [5.09, 4.926, 9.379], [7.665, 1.368, 7.953], [1.809, 9.397, 5.863], [8.16, 7.882, 9.628], [6.841, 5.403, 6.845], [6.835, 9.361, 7.872], [9.131, 8.753, 12.043], [-0.015, 3.155, 10.304], [6.793, 7.977, 8.727], [0.389, 10.054, 5.338], [3.007, 0.001, 5.63], [4.278, 2.981, 13.718], [3.948, 2.685, 5.621], [3.568, 4.674, 8.98], [1.074, 7.456, 8.066], [0.328, 6.162, 5.3], [9.141, 1.09, 8.628], [9.542, 6.713, 6.178], [1.135, 0.928, 13.51], [3.537, 4.511, 7.394], [2.741, 3.173, 13.286], [5.172, 3.645, 12.562], [0.402, 4.678, 9.981], [3.166, 1.264, 7.785], [1.465, 8.93, 7.426], [1.097, 2.543, 11.353], [3.01, 8.464, 10.478], [2.218, 7.992, 5.101], [9.284, 0.809, 12.7], [6.745, 3.429, 12.198], [8.254, 5.712, 6.065], [1.03, 10.078, 10.998], [6.946, 0.243, 7.002], [1.329, 2.492, 12.967], [9.55, 8.202, 23.376], [2.546, 1.705, 21.807], [7.795, 4.109, 23.802], [7.799, 0.295, 22.287], [9.544, 1.707, 21.804], [4.297, 0.295, 22.29], [6.039, 2.044, 19.699], [8.958, 8.068, 17.71], [2.547, 6.952, 21.79], [0.798, 9.347, 23.808], [6.805, 6.106, 17.88], [7.801, 9.351, 23.808], [9.548, 4.425, 21.988], [6.049, 8.204, 23.38], [6.047, 9.679, 21.998], [0.8, 5.54, 22.27], [4.605, 1.445, 13.93], [6.17, 0.659, 18.361], [4.295, 9.35, 23.813], [7.763, 3.038, 19.776], [9.553, 6.953, 21.788], [2.549, 2.958, 23.388], [6.048, 2.961, 23.384], [7.796, 1.665, 23.759], [2.537, 1.801, 19.792], [9.546, 2.959, 23.386], [9.55, 9.679, 21.992], [7.832, 8.254, 20.003], [4.587, 10.019, 13.67], [7.852, 4.392, 18.198], [4.3, 1.663, 23.764], [2.032, 6.107, 17.95], [6.18, 6.961, 19.548], [0.798, 0.294, 22.286], [9.53, 1.815, 19.665], [0.748, 5.737, 20.122], [0.798, 6.904, 23.746], [9.482, 7.121, 19.609], [0.798, 4.103, 23.804], [0.775, 4.464, 18.437], [0.522, 1.141, 16.52], [4.297, 6.209, 20.02], [6.048, 4.426, 21.982], [7.801, 6.91, 23.741], [6.043, 1.706, 21.803], [2.55, 4.423, 21.99], [2.441, 7.104, 19.619], [7.799, 5.544, 22.268], [9.633, 5.7, 18.092], [4.3, 4.107, 23.804], [4.292, 0.49, 20.144], [2.548, 8.201, 23.378], [0.794, 0.554, 20.157], [7.667, 9.709, 18.576], [0.794, 1.66, 23.761], [2.678, 6.234, 15.407], [9.746, 10.013, 14.696], [3.569, 8.896, 15.025], [6.05, 6.956, 21.789], [-0.027, 6.762, 15.516], [9.646, 3.213, 18.144], [2.469, 0.626, 18.21], [5.75, 8.666, 18.541], [7.802, 0.573, 20.213], [4.302, 6.91, 23.741], [3.077, 8.714, 18.748], [4.359, -0.34, 18.244], [2.548, 9.678, 21.994], [7.78, 7.566, 15.072], [4.139, 2.879, 19.175], [4.299, 5.542, 22.269], [0.847, 9.932, 18.187], [9.479, 0.227, 18.397], [1.007, 3.074, 19.807], [1.08, 8.476, 13.539], [6.642, -0.332, 13.966], [7.927, 9.447, 14.936], [2.522, 3.894, 17.15], [4.535, 3.666, 15.221], [7.439, 9.975, 16.564], [4.367, 3.03, 16.983], [0.26, 3.125, 14.025], [8.897, 6.622, 16.298], [10.154, 1.504, 14.998], [8.286, 4.778, 16.053], [0.116, 9.826, 12.62], [4.317, 1.273, 16.729], [7.851, 5.659, 20.109], [1.279, 8.808, 16.611], [1.954, 7.916, 15.161], [6.119, 3.337, 17.754], [8.529, 2.274, 15.349], [0.613, 8.312, 19.493], [8.121, 3.714, 14.82], [9.168, 2.946, 11.204], [2.56, 5.428, 16.67], [3.033, 10.134, 12.513]]}, "run_times": ["melt and quench of 2 cells with the learned potential PET-MAD, 64 runs (169 atoms): 3,645 to 6,798 s each on 4 vCPUs (AMD EPYC).", "r²SCAN relaxation, 128 runs (169 atoms): 113 to 1,267 s each on 16 vCPUs (AMD EPYC, Intel Xeon).", "HSE06 single point, 4 runs (169 atoms): 490 to 841 s each on 16 vCPUs (AMD EPYC, Intel Xeon)."]}